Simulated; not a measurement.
{"formula": "LaYScTe3", "space_group": "P2_1/m", "property": "orbital make-up of the electronic states", "method": {"name": "r²SCAN+rVV10, with Löwdin's projections of the states", "program": "our DFT code", "known_error": "In our tests on 61 crystals, our DFT code and VASP agreed within 0.05 eV on a centre and 1 point on a share nine times in ten, but another choice of orbitals often changes a share by 10 to 60% of itself, and typically moves a centre by 0.1 eV, or by 0.3 for an early metal's d and 0.7 for a metal's p."}, "notes": ["Our DFT code projects the states on free atoms' orbitals, made orthogonal by Löwdin's method, and our own script averages over energy, so counts and shares are approximate.", "A shell's centre is the mean energy of the middle 80% of its filled states, over all its element's atoms, and its marks are the means around their 10% and 90% points. Its count includes its share of the bonds, so a formally empty shell has one too.", "Energies are from the Fermi level, and states are counted down to −12 eV, or −17 for La 5d, Y 4d, Sc 3d, Te 5s and Te 5p. A shell may have gaps between its marks, so its centre is a mean and needn't be a level. Weight in a distant band can pull a mark far out, and the centre too.", "Densities of states are of both spins, and are converged to about 5%, except beside narrow peaks and in dips. Those at the Fermi level are averaged over about 0.1 eV, so beside a steep edge they take in its tail.", "The rest of the states lies in shells that aren't named, such as most elements' outer s, or in no orbital, as between the atoms. Most metals' empty p shells aren't projected on, so their neighbours' counts and shares take in part of that weight.", "The d shells of La, Y and Sc are wide enough to take in part of the neighbours' states, so their weight in the filled states and at the Fermi level can be too high.", "The f shell of La is empty in the free atom, so its count is mixed in from other states, and its weight in the filled states and at the Fermi level depends much on the projection.", "These states are calculated without spin–orbit coupling, which would split Te 5p.", "The remaining notes are on the crystal's structure and ground state.", "r²SCAN+rVV10 can give a metal moments that are too large, or that the real one lacks, and can choose the wrong order."], "structure": {"cell": {"a": 8.792, "b": 4.355, "c": 9.965, "beta": 106.26}, "sites": [["La", "2e", 0.1893, 0.25, 0.2377], ["Y", "2e", 0.6774, 0.25, 0.1656], ["Sc", "2e", 0.0912, 0.25, 0.5919], ["Te", "2e", 0.0927, 0.25, 0.8822], ["Te", "2e", 0.57, 0.25, 0.8389], ["Te", "2e", 0.7351, 0.25, 0.4982]], "relaxed_in": "r²SCAN+rVV10", "starting_structure": "a calculated one from the Alexandria database"}, "values": {"filled_shells": {"La 5d": {"electrons_per_atom": 2.1, "centre_eV": null, "lower_mark_eV": null, "upper_mark_eV": -0.4}, "La 4f": {"electrons_per_atom": 0.2, "centre_eV": -2.16, "lower_mark_eV": -4.2, "upper_mark_eV": -0.2}, "Y 4d": {"electrons_per_atom": 2.1, "centre_eV": null, "lower_mark_eV": null, "upper_mark_eV": -0.3}, "Sc 3d": {"electrons_per_atom": 2.0, "centre_eV": -1.55, "lower_mark_eV": -5.3, "upper_mark_eV": -0.2}, "Te 5s": {"electrons_per_atom": 1.7, "centre_eV": -12.05, "lower_mark_eV": -12.4, "upper_mark_eV": -11.3}, "Te 5p": {"electrons_per_atom": 4.5, "centre_eV": -3.72, "lower_mark_eV": -5.0, "upper_mark_eV": -2.6}}, "states_at_the_fermi_level_per_eV_per_atom": 0.44, "mean_states_per_eV_per_atom_in_ranges_from_the_fermi_level": {"−1.5 to 0 eV": 0.33, "−0.3 to 0 eV": 0.5, "0 to 0.3 eV": 0.38, "0 to 1.5 eV": 1.42}, "shares_at_the_fermi_level_percent": {"Sc 3d": 34, "Y 4d": 27, "La 5d": 15, "Te 5p": 11, "La 4f": 5, "Te 5s": 1, "the rest": 9}, "states_at_the_fermi_level_per_eV_per_atom_of_its_element": {"La 5d": 0.39, "La 4f": 0.12, "Y 4d": 0.7, "Sc 3d": 0.89, "Te 5s": 0.005, "Te 5p": 0.093}}, "ground_state": {"method": "r²SCAN+rVV10", "program": "our DFT code", "energy_above_hull_meV_per_atom": 97, "magnetic_order": "ferromagnetic"}, "notes_on_the_results": {"notes": ["Part of La 5d lies far down, among the s bands, which pull its lower mark down to −9.0 eV, and can pull its centre too, which comes out at −3.27 eV, so neither is given as a value.", "Part of Y 4d lies far down, among the s bands, which pull its lower mark down to −8.7 eV, and can pull its centre too, which comes out at −3.01 eV, so neither is given as a value.", "Within 1.5 eV of the Fermi level the density of states, per eV and atom and averaged over about 0.1 eV, is highest (6.40) at the upper end of that range. Unaveraged, it is under 0.002, as in a gap or a very light band, from about −1.87 to −1.22 eV."]}, "run_times": {"this_property": ["Our DFT code, r²SCAN+rVV10 single point with density of states (12 atoms, 160 k-points, 840-point k-mesh for the density of states, spin-polarised): 3.4 min on 16 vCPUs (Intel Xeon)."]}}